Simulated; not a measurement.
{"formula": "CaBi2MnO6", "space_group": "R3", "property": "infrared spectrum", "method": {"name": "r²SCAN+U (U = 1.7 eV on Mn), from the harmonic vibrations at Γ and the Born charges, with those charges from Berry phases, and with the electronic permittivity in HSE06", "program": "dft", "known_error": "In our tests of r²SCAN on 200 measured infrared and Raman lines of 41 crystals, half of the frequencies were within 1.6% and nine in ten within 7%, soft ones worst, but no intensity was compared with a measurement; none of those tests was on a magnet."}, "notes": ["In our tests HSE06's electronic permittivity was 5% below the measured one in MnO, and 7 to 25% below PBEsol+U's in four oxides.", "By symmetry, the optical modes are 9A + 9E, seen in both Raman and infrared spectra.", "Only a few kinds of bond are examined in naming a mode's motion, so it may also stretch others.", "The magnetic order has less symmetry than the atoms, and the modes are averaged over its domains, so any splitting that it causes is left out.", "The lines are at their harmonic, transverse frequencies. Stability away from Γ wasn't calculated. Intensities are areas, averaged over directions and for a mole of the formula as it's written. A relative one has the largest as 100. Brackets give the direction of the field that is absorbed. Only the main shares of the kinetic energy are given.", "r²SCAN can greatly overstate the polar distortion of a salt of Pb or Bi, and the frequencies and the static permittivity may then be well off.", "The values leave out spin–orbit coupling.", "The remaining notes are on the crystal's structure and ground state.", "In our tests on oxides, the gap in r²SCAN with a U missed measured ones by 0.5 eV on average, and was about as often too wide as too narrow.", "With spin–orbit coupling a gap in r²SCAN+U is usually too narrow, so it needn't be nearer the real one than the gap without.", "r²SCAN+U can choose the wrong magnetic order, or give one to a crystal that really has none."], "structure": {"cell": {"a": 5.716, "c": 14.227}, "sites": [["Ca", "3a", 0, 0, 0], ["Bi", "3a", 0, 0, 0.2208], ["Bi", "3a", 0, 0, 0.7238], ["Mn", "3a", 0, 0, 0.5131], ["O", "9b", 0.0482, 0.77, 0.5992], ["O", "9b", 0.0914, 0.3421, 0.1113]], "relaxed_in": "r²SCAN+U (U = 1.7 eV on Mn)", "starting_structure": "a calculated one from the Alexandria database"}, "values": {"infrared_active_lines": 18, "strongest_line_cm-1": 401, "its_intensity_km_per_mol": 1903, "total_intensity_km_per_mol": 10411, "highest_polar_longitudinal_frequency_cm-1": 666, "lines": [{"frequency_cm-1": 73, "symmetry": "E (⊥ c)", "relative_intensity": 25, "raman_active": true, "kinetic_energy": "Bi 82%"}, {"frequency_cm-1": 107, "symmetry": "A (∥ c)", "relative_intensity": 0, "raman_active": true, "kinetic_energy": "Bi 94%"}, {"frequency_cm-1": 140, "symmetry": "E (⊥ c)", "relative_intensity": 74, "raman_active": true, "kinetic_energy": "Bi 44%, O 35%", "motion": "stretches Bi–O"}, {"frequency_cm-1": 154, "symmetry": "A (∥ c)", "relative_intensity": 41, "raman_active": true, "kinetic_energy": "O 51%, Bi 24%, Mn 16%", "motion": "stretches Bi–O"}, {"frequency_cm-1": 241, "symmetry": "E (⊥ c)", "relative_intensity": 5, "raman_active": true, "kinetic_energy": "O 90%", "motion": "turns MnO₆ groups"}, {"frequency_cm-1": 246, "symmetry": "A (∥ c)", "relative_intensity": 1, "raman_active": true, "kinetic_energy": "O 79%", "motion": "turns MnO₆ groups"}, {"frequency_cm-1": 263, "symmetry": "A (∥ c)", "relative_intensity": 35, "raman_active": true, "kinetic_energy": "O 55%, Ca 43%"}, {"frequency_cm-1": 273, "symmetry": "E (⊥ c)", "relative_intensity": 70, "raman_active": true, "kinetic_energy": "Ca 68%, O 28%"}, {"frequency_cm-1": 284, "symmetry": "A (∥ c)", "relative_intensity": 2, "raman_active": true, "kinetic_energy": "O 70%, Ca 23%", "motion": "bends MnO₆ groups"}, {"frequency_cm-1": 319, "symmetry": "E (⊥ c)", "relative_intensity": 7, "raman_active": true, "kinetic_energy": "O 96%", "motion": "bends MnO₆ groups"}, {"frequency_cm-1": 383, "symmetry": "E (⊥ c)", "relative_intensity": 6, "raman_active": true, "kinetic_energy": "O 90%", "motion": "bends MnO₆ groups"}, {"frequency_cm-1": 401, "symmetry": "E (⊥ c)", "relative_intensity": 100, "raman_active": true, "kinetic_energy": "Mn 48%, O 46%", "motion": "bends MnO₆ groups"}, {"frequency_cm-1": 417, "symmetry": "A (∥ c)", "relative_intensity": 22, "raman_active": true, "kinetic_energy": "O 54%, Mn 41%", "motion": "bends MnO₆ groups"}, {"frequency_cm-1": 452, "symmetry": "A (∥ c)", "relative_intensity": 47, "raman_active": true, "kinetic_energy": "O 82%, Mn 17%", "motion": "bends MnO₆ groups"}, {"frequency_cm-1": 465, "symmetry": "E (⊥ c)", "relative_intensity": 44, "raman_active": true, "kinetic_energy": "O 95%", "motion": "stretches Mn–O antisymmetrically"}, {"frequency_cm-1": 526, "symmetry": "A (∥ c)", "relative_intensity": 15, "raman_active": true, "kinetic_energy": "O 93%", "motion": "stretches Bi–O"}, {"frequency_cm-1": 550, "symmetry": "E (⊥ c)", "relative_intensity": 51, "raman_active": true, "kinetic_energy": "O 92%", "motion": "stretches Mn–O antisymmetrically"}, {"frequency_cm-1": 660, "symmetry": "A (∥ c)", "relative_intensity": 2, "raman_active": true, "kinetic_energy": "O 99%", "motion": "stretches Mn–O symmetrically"}]}, "ground_state": {"method": "r²SCAN+U", "program": "dft", "energy_above_hull_meV_per_atom": 68, "magnetic_order": "antiferromagnetic"}, "notes_on_the_results": {"notes": ["The Born charges, as means over directions and each element's atoms, are 2.83 for Ca, 4.59 for Bi, 3.84 for Mn and −2.64 for O. A line's dipole needn't follow from the mean Born charges, since their principal values run from 3.32 to 5.29 for Bi and from −3.62 to −1.43 for O."]}, "run_times": {"this_property": ["r²SCAN+U finite-difference Γ-point phonons with their ground state (20 atoms, 60 k-points, spin-polarised): 35 min on 16 vCPUs (Intel Xeon).", "r²SCAN+U single point with Berry-phase polarisation, 61 runs (20 atoms, 100 k-points, spin-polarised): 21 to 80 s each on 16 vCPUs, summing to 46 min.", "HSE06 single point (20 atoms, 18 k-points, spin-polarised): 70 s on 16 vCPUs (Intel Xeon).", "HSE06 DFPT permittivity and Born charges with their ground state (20 atoms, 18 k-points, further k-points of its own for the field's response, spin-polarised): 10 min on 32 vCPUs (Intel Xeon).", "Together these used 28 vCPU-hours."]}}